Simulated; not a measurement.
{"material": "amorphous Dy₀.₉Al₀.₁O₁.₅ on GaN", "family": "amorphous insulators on GaN and silicon carbide", "design": {"channel": "GaN", "host": "Dy", "guest": "Al", "share": 0.1, "nitrogen": 0}, "what": "one periodic stack of amorphous Dy₀.₉Al₀.₁O₁.₅ and GaN(0001), with two interfaces", "formula": "Al4Dy38Ga120H18N120O72", "method": "Quenched from the melt with the learned potential PET-MAD, and partly relaxed in r²SCAN (our DFT code) with the channel's inner planes held. The barriers use this stack's line-up, HSE06 edges for the channel, and dielectric-dependent PBE0 edges for the vibrating glass. The channel is two mirrored halves, whose backs are capped with hydrogen and face each other across a gap.", "check_against_measurements": {"summary": "Barriers for holes were compared with 18 photoemission values from three groups, mostly of simple oxides on GaN. A change of insulator within one group's values was 0.63 eV off, against 1.03 eV for predicting no change, but among the metal oxides alone it was hardly better than predicting no change. Barriers for electrons failed the same check (1.6 eV off, no better than no change), and oxynitrides, the interface's own dipole and the other properties are unchecked.", "properties": {"barrier for holes": {"bar": "missed, with an error in a change of 0.63 eV, where 0.5 was allowed and predicting no change gives 1.03", "least_change_taken_as_resolved": "0.65 eV"}}, "failed": {"barrier for electrons": "an error in a change of 1.63 eV, against a bar of 0.50 and 1.60 for predicting no change"}}, "known_limit": "Against 12 measured cases on GaN and SiC, ten of this method's conduction edges were within about 0.8 eV, as often high as low. MgO's was about 3 eV too low, and that of an oxide of Al and Ti 1.5 eV too high. So a change in the barrier for electrons between insulators was no better than predicting none. Where our DFT code holds a lanthanide's 4f shell in the core, it uses pslibrary's PAW files with an added f projector. That projector was set by agreement with VASP, so a repeat in VASP isn't wholly independent.", "caveats": ["The learned potential treated Dy as Y. DFT has Dy with its 4f shell in the core, so the edges leave out any 4f levels.", "By our own rule, a cell is partly crystallised if its cations' strongest Bragg peak is over half a perfect crystal's. Glassy ones have 0.15 to 0.4 of it, and some lie between.", "The hybrid's gaps of these glasses can miss those of real films by about 2 eV either way. Silica's is 9.9 eV against a measured 8.9 (Afanas'ev and Stesmans, 2000), and MgO's barriers on GaN are 2.3 eV for holes and 0.1 for electrons, against a measured 1.2 and 2.8 (Supardan and colleagues, 2019)."], "quench_ps": 13.8, "partly_crystallised": false, "strongest_bragg_peak_of_the_cations": 0.243, "barriers_ev": {"electrons": 0.834, "holes": 1.606}, "r2scan_gap_at_one_k_point_ev": 2.091, "largest_force_left_ev_angstrom": 0.118, "structure_from_learned_potential": {"lattice_angstrom": [[9.567, 5.524, 0.0], [-9.567, 5.524, 0.0], [0.0, 0.0, 46.366]], "sites_fractional": [["Ga", 0.9984, 0.4968, 0.6073], ["Ga", 0.166, 0.8319, 0.6072], ["Ga", 0.9999, 0.9964, 0.607], ["Ga", 0.1749, 0.3326, 0.6082], ["Ga", 0.3289, 0.6639, 0.6046], ["Ga", 0.3292, 0.1636, 0.6037], ["Ga", 0.5028, 0.5076, 0.6044], ["Ga", 0.669, 0.8335, 0.604], ["Ga", 0.5042, 0.9987, 0.6049], ["Ga", 0.6553, 0.3316, 0.6058], ["Ga", 0.8339, 0.6631, 0.6051], ["Ga", 0.8376, 0.1717, 0.6034], ["N", 0.1615, 0.6648, 0.5921], ["N", 0.3344, 0.9971, 0.5919], ["N", 0.1622, 0.1637, 0.5917], ["N", 0.3332, 0.5, 0.5912], ["N", 0.4996, 0.8303, 0.5912], ["N", 0.4939, 0.3348, 0.5908], ["N", 0.6713, 0.669, 0.5905], ["N", 0.8356, 0.0014, 0.5916], ["N", 0.6663, 0.1687, 0.5914], ["N", 0.8305, 0.4932, 0.5922], ["N", 0.0009, 0.832, 0.592], ["N", 0.0094, 0.3376, 0.5922], ["Ga", 0.1654, 0.6664, 0.5498], ["Ga", 0.3331, 0.9989, 0.5495], ["Ga", 0.1653, 0.1667, 0.5496], ["Ga", 0.3328, 0.4994, 0.5494], ["Ga", 0.4999, 0.8328, 0.5491], ["Ga", 0.4995, 0.3337, 0.549], ["Ga", 0.6674, 0.6668, 0.5488], ["Ga", 0.8343, 0.0001, 0.5494], ["Ga", 0.6664, 0.1671, 0.5493], ["Ga", 0.8333, 0.4987, 0.5498], ["Ga", 0.0005, 0.8335, 0.5498], ["Ga", 0.0027, 0.3351, 0.5499], ["N", 0.0, 0.5, 0.5353], ["N", 0.1667, 0.8333, 0.5353], ["N", 0.0, 0.0, 0.5353], ["N", 0.1667, 0.3333, 0.5353], ["N", 0.3333, 0.6667, 0.5353], ["N", 0.3333, 0.1667, 0.5353], ["N", 0.5, 0.5, 0.5353], ["N", 0.6667, 0.8333, 0.5353], ["N", 0.5, 0.0, 0.5353], ["N", 0.6667, 0.3333, 0.5353], ["N", 0.8333, 0.6667, 0.5353], ["N", 0.8333, 0.1667, 0.5353], ["Ga", 0.0, 0.5, 0.4931], ["Ga", 0.1667, 0.8333, 0.4931], ["Ga", 0.0, 0.0, 0.4931], ["Ga", 0.1667, 0.3333, 0.4931], ["Ga", 0.3333, 0.6667, 0.4931], ["Ga", 0.3333, 0.1667, 0.4931], ["Ga", 0.5, 0.5, 0.4931], ["Ga", 0.6667, 0.8333, 0.4931], ["Ga", 0.5, 0.0, 0.4931], ["Ga", 0.6667, 0.3333, 0.4931], ["Ga", 0.8333, 0.6667, 0.4931], ["Ga", 0.8333, 0.1667, 0.4931], ["N", 0.1667, 0.6667, 0.4793], ["N", 0.3333, 1.0, 0.4793], ["N", 0.1667, 0.1667, 0.4793], ["N", 0.3333, 0.5, 0.4793], ["N", 0.5, 0.8333, 0.4793], ["N", 0.5, 0.3333, 0.4793], ["N", 0.6667, 0.6667, 0.4793], ["N", 0.8333, 1.0, 0.4793], ["N", 0.6667, 0.1667, 0.4793], ["N", 0.8333, 0.5, 0.4793], ["N", 0.0, 0.8333, 0.4793], ["N", 1.0, 0.3333, 0.4793], ["Ga", 0.1667, 0.6667, 0.4371], ["Ga", 0.3333, 1.0, 0.4371], ["Ga", 0.1667, 0.1667, 0.4371], ["Ga", 0.3333, 0.5, 0.4371], ["Ga", 0.5, 0.8333, 0.4371], ["Ga", 0.5, 0.3333, 0.4371], ["Ga", 0.6667, 0.6667, 0.4371], ["Ga", 0.8333, 1.0, 0.4371], ["Ga", 0.6667, 0.1667, 0.4371], ["Ga", 0.8333, 0.5, 0.4371], ["Ga", 0.0, 0.8333, 0.4371], ["Ga", 1.0, 0.3333, 0.4371], ["N", 0.0, 0.5, 0.4233], ["N", 0.1667, 0.8333, 0.4233], ["N", 0.0, 0.0, 0.4233], ["N", 0.1667, 0.3333, 0.4233], ["N", 0.3333, 0.6667, 0.4233], ["N", 0.3333, 0.1667, 0.4233], ["N", 0.5, 0.5, 0.4233], ["N", 0.6667, 0.8333, 0.4233], ["N", 0.5, 0.0, 0.4233], ["N", 0.6667, 0.3333, 0.4233], ["N", 0.8333, 0.6667, 0.4233], ["N", 0.8333, 0.1667, 0.4233], ["Ga", 0.0, 0.5, 0.3811], ["Ga", 0.1667, 0.8333, 0.3811], ["Ga", 0.0, 0.0, 0.3811], ["Ga", 0.1667, 0.3333, 0.3811], ["Ga", 0.3333, 0.6667, 0.3811], ["Ga", 0.3333, 0.1667, 0.3811], ["Ga", 0.5, 0.5, 0.3811], ["Ga", 0.6667, 0.8333, 0.3811], ["Ga", 0.5, 0.0, 0.3811], ["Ga", 0.6667, 0.3333, 0.3811], ["Ga", 0.8333, 0.6667, 0.3811], ["Ga", 0.8333, 0.1667, 0.3811], ["N", 0.1667, 0.6667, 0.3673], ["N", 0.3333, 1.0, 0.3673], ["N", 0.1667, 0.1667, 0.3673], ["N", 0.3333, 0.5, 0.3673], ["N", 0.5, 0.8333, 0.3673], ["N", 0.5, 0.3333, 0.3673], ["N", 0.6667, 0.6667, 0.3673], ["N", 0.8333, 1.0, 0.3673], ["N", 0.6667, 0.1667, 0.3673], ["N", 0.8333, 0.5, 0.3673], ["N", 0.0, 0.8333, 0.3673], ["N", 1.0, 0.3333, 0.3673], ["H", 0.3333, 1.0, 0.3453], ["H", 0.1667, 0.1667, 0.3453], ["H", 0.3333, 0.5, 0.3453], ["H", 0.5, 0.8333, 0.3453], ["H", 0.6667, 0.6667, 0.3453], ["H", 0.6667, 0.1667, 0.3453], ["H", 0.8333, 0.5, 0.3453], ["H", 0.0, 0.8333, 0.3453], ["H", 1.0, 0.3333, 0.3453], ["Ga", 0.9934, 0.4964, 0.005], ["Ga", 0.167, 0.8287, 0.9979], ["Ga", 0.0008, 0.009, 0.9974], ["Ga", 0.1672, 0.3358, 0.9999], ["Ga", 0.3457, 0.6699, 0.0043], ["Ga", 0.3307, 0.1598, 0.9993], ["Ga", 0.495, 0.4939, 0.0005], ["Ga", 0.6707, 0.8357, 0.0026], ["Ga", 0.4959, 0.9978, 0.0002], ["Ga", 0.6666, 0.3377, 0.9994], ["Ga", 0.8341, 0.6674, 0.9985], ["Ga", 0.8235, 0.1656, 0.9976], ["N", 0.1698, 0.6645, 0.0142], ["N", 0.3285, 0.9941, 0.0139], ["N", 0.1678, 0.1683, 0.0131], ["N", 0.3336, 0.4967, 0.0154], ["N", 0.5072, 0.8401, 0.0158], ["N", 0.4964, 0.3291, 0.0135], ["N", 0.6651, 0.6627, 0.0136], ["N", 0.8353, 0.0055, 0.0136], ["N", 0.6615, 0.1683, 0.0134], ["N", 0.8283, 0.503, 0.0153], ["N", 0.0005, 0.8367, 0.0109], ["N", 0.9956, 0.3275, 0.0138], ["Ga", 0.1675, 0.6676, 0.0564], ["Ga", 0.3327, 0.9992, 0.0557], ["Ga", 0.1669, 0.1665, 0.0553], ["Ga", 0.3332, 0.4986, 0.0569], ["Ga", 0.5016, 0.8353, 0.0572], ["Ga", 0.4996, 0.3324, 0.0556], ["Ga", 0.6666, 0.6655, 0.0559], ["Ga", 0.8347, 0.0019, 0.0556], ["Ga", 0.6665, 0.167, 0.0555], ["Ga", 0.8313, 0.5004, 0.0568], ["Ga", 0.0002, 0.8341, 0.0546], ["Ga", 0.9993, 0.3309, 0.056], ["N", 0.0, 0.5, 0.0698], ["N", 0.1667, 0.8333, 0.0698], ["N", 0.0, 0.0, 0.0698], ["N", 0.1667, 0.3333, 0.0698], ["N", 0.3333, 0.6667, 0.0698], ["N", 0.3333, 0.1667, 0.0698], ["N", 0.5, 0.5, 0.0698], ["N", 0.6667, 0.8333, 0.0698], ["N", 0.5, 0.0, 0.0698], ["N", 0.6667, 0.3333, 0.0698], ["N", 0.8333, 0.6667, 0.0698], ["N", 0.8333, 0.1667, 0.0698], ["Ga", 0.0, 0.5, 0.112], ["Ga", 0.1667, 0.8333, 0.112], ["Ga", 0.0, 0.0, 0.112], ["Ga", 0.1667, 0.3333, 0.112], ["Ga", 0.3333, 0.6667, 0.112], ["Ga", 0.3333, 0.1667, 0.112], ["Ga", 0.5, 0.5, 0.112], ["Ga", 0.6667, 0.8333, 0.112], ["Ga", 0.5, 0.0, 0.112], ["Ga", 0.6667, 0.3333, 0.112], ["Ga", 0.8333, 0.6667, 0.112], ["Ga", 0.8333, 0.1667, 0.112], ["N", 0.1667, 0.6667, 0.1258], ["N", 0.3333, 1.0, 0.1258], ["N", 0.1667, 0.1667, 0.1258], ["N", 0.3333, 0.5, 0.1258], ["N", 0.5, 0.8333, 0.1258], ["N", 0.5, 0.3333, 0.1258], ["N", 0.6667, 0.6667, 0.1258], ["N", 0.8333, 1.0, 0.1258], ["N", 0.6667, 0.1667, 0.1258], ["N", 0.8333, 0.5, 0.1258], ["N", 0.0, 0.8333, 0.1258], ["N", 1.0, 0.3333, 0.1258], ["Ga", 0.1667, 0.6667, 0.168], ["Ga", 0.3333, 1.0, 0.168], ["Ga", 0.1667, 0.1667, 0.168], ["Ga", 0.3333, 0.5, 0.168], ["Ga", 0.5, 0.8333, 0.168], ["Ga", 0.5, 0.3333, 0.168], ["Ga", 0.6667, 0.6667, 0.168], ["Ga", 0.8333, 1.0, 0.168], ["Ga", 0.6667, 0.1667, 0.168], ["Ga", 0.8333, 0.5, 0.168], ["Ga", 0.0, 0.8333, 0.168], ["Ga", 1.0, 0.3333, 0.168], ["N", 0.0, 0.5, 0.1818], ["N", 0.1667, 0.8333, 0.1818], ["N", 0.0, 0.0, 0.1818], ["N", 0.1667, 0.3333, 0.1818], ["N", 0.3333, 0.6667, 0.1818], ["N", 0.3333, 0.1667, 0.1818], ["N", 0.5, 0.5, 0.1818], ["N", 0.6667, 0.8333, 0.1818], ["N", 0.5, 0.0, 0.1818], ["N", 0.6667, 0.3333, 0.1818], ["N", 0.8333, 0.6667, 0.1818], ["N", 0.8333, 0.1667, 0.1818], ["Ga", 0.0, 0.5, 0.2241], ["Ga", 0.1667, 0.8333, 0.2241], ["Ga", 0.0, 0.0, 0.2241], ["Ga", 0.1667, 0.3333, 0.2241], ["Ga", 0.3333, 0.6667, 0.2241], ["Ga", 0.3333, 0.1667, 0.2241], ["Ga", 0.5, 0.5, 0.2241], ["Ga", 0.6667, 0.8333, 0.2241], ["Ga", 0.5, 0.0, 0.2241], ["Ga", 0.6667, 0.3333, 0.2241], ["Ga", 0.8333, 0.6667, 0.2241], ["Ga", 0.8333, 0.1667, 0.2241], ["N", 0.1667, 0.6667, 0.2379], ["N", 0.3333, 1.0, 0.2379], ["N", 0.1667, 0.1667, 0.2379], ["N", 0.3333, 0.5, 0.2379], ["N", 0.5, 0.8333, 0.2379], ["N", 0.5, 0.3333, 0.2379], ["N", 0.6667, 0.6667, 0.2379], ["N", 0.8333, 1.0, 0.2379], ["N", 0.6667, 0.1667, 0.2379], ["N", 0.8333, 0.5, 0.2379], ["N", 0.0, 0.8333, 0.2379], ["N", 1.0, 0.3333, 0.2379], ["H", 0.3333, 1.0, 0.2599], ["H", 0.1667, 0.1667, 0.2599], ["H", 0.3333, 0.5, 0.2599], ["H", 0.5, 0.8333, 0.2599], ["H", 0.6667, 0.6667, 0.2599], ["H", 0.6667, 0.1667, 0.2599], ["H", 0.8333, 0.5, 0.2599], ["H", 0.0, 0.8333, 0.2599], ["H", 1.0, 0.3333, 0.2599], ["O", 0.9935, 0.4894, 0.6492], ["Dy", 0.2321, 0.7406, 0.791], ["Dy", 0.8151, 0.6434, 0.7993], ["O", 0.6558, 0.7213, 0.9146], ["Dy", 0.2643, 0.9383, 0.9216], ["O", 0.0432, 0.7608, 0.8144], ["O", 0.1091, 0.0169, 0.8472], ["Dy", 0.0489, 0.168, 0.8616], ["O", 0.9843, 0.9815, 0.6468], ["O", 0.6432, 0.8898, 0.8538], ["Dy", 0.3339, 0.307, 0.9334], ["O", 0.2576, 0.937, 0.7753], ["O", 0.8125, 0.6657, 0.9562], ["O", 0.8557, 0.042, 0.7496], ["Dy", 0.4501, 0.598, 0.7398], ["O", 0.0767, 0.3854, 0.7169], ["O", 0.0332, 0.4497, 0.9155], ["O", 0.5467, 0.5139, 0.7063], ["O", 0.2838, 0.9194, 0.8704], ["Al", 0.2926, 0.7374, 0.72], ["Dy", 0.0508, 0.1976, 0.7358], ["O", 0.3322, 0.7068, 0.7543], ["O", 0.3972, 0.1709, 0.9059], ["O", 0.1721, 0.3833, 0.8412], ["Dy", 0.0541, 0.778, 0.8618], ["O", 0.1905, 0.983, 0.6994], ["Dy", 0.6369, 0.2218, 0.7936], ["O", 0.6822, 0.819, 0.9632], ["O", 0.999, 0.0462, 0.9581], ["Dy", 0.171, 0.4806, 0.6721], ["O", 0.5024, 0.4944, 0.9591], ["Dy", 0.9673, 0.4759, 0.7385], ["O", 0.4161, 0.6116, 0.8675], ["O", 0.326, 0.2316, 0.8155], ["Dy", 0.8274, 0.0326, 0.6703], ["O", 0.0532, 0.8612, 0.9075], ["Dy", 0.1985, 0.5028, 0.8825], ["O", 0.5727, 0.1703, 0.8449], ["O", 0.9083, 0.8, 0.6955], ["Dy", 0.5808, 0.1726, 0.9333], ["O", 0.5226, 0.5343, 0.6439], ["O", 0.1759, 0.2923, 0.9], ["O", 0.7373, 0.3102, 0.9], ["Dy", 0.9964, 0.6709, 0.6741], ["O", 0.5042, 0.4091, 0.8604], ["Al", 0.0457, 0.9663, 0.6809], ["O", 0.8902, 0.214, 0.8424], ["Dy", 0.4887, 0.8069, 0.6689], ["O", 0.9746, 0.5021, 0.9664], ["Dy", 0.7174, 0.1029, 0.8715], ["Dy", 0.182, 0.6047, 0.9479], ["Dy", 0.6552, 0.0049, 0.7354], ["O", 0.7609, 0.3105, 0.7551], ["O", 0.3514, 0.6363, 0.7006], ["O", 0.8275, 0.472, 0.7011], ["Dy", 0.9986, 0.4296, 0.8236], ["O", 0.4113, 0.9137, 0.7097], ["O", 0.1172, 0.6666, 0.7121], ["Al", 0.6475, 0.6526, 0.9495], ["O", 0.6104, 0.0238, 0.7826], ["O", 0.3334, 0.1467, 0.9597], ["Dy", 0.3302, 0.059, 0.7354], ["O", 0.3834, 0.6777, 0.9656], ["O", 0.5096, 0.9856, 0.6451], ["O", 0.4849, 0.9832, 0.9602], ["O", 0.3082, 0.7215, 0.9097], ["O", 0.6737, 0.8364, 0.6445], ["Dy", 0.8519, 0.4934, 0.9317], ["Dy", 0.8185, 0.8235, 0.7398], ["O", 0.6292, 0.6487, 0.8199], ["Dy", 0.3657, 0.144, 0.8577], ["O", 0.3128, 0.1517, 0.6433], ["O", 0.832, 0.6458, 0.6444], ["O", 0.4863, 0.2505, 0.7652], ["Dy", 0.3564, 0.0173, 0.6676], ["O", 0.1084, 0.6024, 0.8552], ["Dy", 0.8948, 0.8938, 0.9257], ["O", 0.7419, 0.1374, 0.6979], ["Al", 0.3516, 0.2756, 0.7787], ["O", 0.173, 0.7986, 0.9589], ["Dy", 0.9861, 0.2365, 0.9339], ["O", 0.3151, 0.6582, 0.6442], ["O", 0.7906, 0.43, 0.8186], ["Dy", 0.427, 0.3427, 0.6669], ["O", 0.7725, 0.6008, 0.7546], ["Dy", 0.5223, 0.8356, 0.9352], ["O", 0.6175, 0.7763, 0.7592], ["O", 0.2166, 0.346, 0.6482], ["Dy", 0.1096, 0.9779, 0.7988], ["Dy", 0.6398, 0.6813, 0.8676], ["O", 0.669, 0.8442, 0.7019], ["O", 0.401, 0.7615, 0.818], ["Dy", 0.6946, 0.6773, 0.6719], ["Dy", 0.4104, 0.8164, 0.8639], ["O", 0.8871, 0.0665, 0.8985], ["O", 0.6751, 0.3585, 0.9594], ["O", 0.1672, 0.8355, 0.6476], ["O", 0.3829, 0.4462, 0.7766], ["Dy", 0.6183, 0.849, 0.8034], ["O", 0.8182, 0.6311, 0.8722], ["O", 0.0623, 0.5234, 0.7823], ["O", 0.7956, 0.1683, 0.9582], ["O", 0.895, 0.863, 0.7856], ["Dy", 0.7716, 0.3045, 0.6685], ["Dy", 0.3932, 0.4681, 0.8268], ["O", 0.8497, 0.1932, 0.6425], ["O", 0.6112, 0.3163, 0.6452], ["O", 0.4719, 0.2166, 0.7016], ["O", 0.1811, 0.3594, 0.9599], ["Dy", 0.6417, 0.3992, 0.7295], ["Dy", 0.6951, 0.4036, 0.8611], ["O", 0.5429, 0.9898, 0.9023], ["O", 0.2017, 0.1516, 0.7596], ["O", 0.0109, 0.0865, 0.6981]]}, "structure_after_r2scan": {"lattice_angstrom": [[9.567, 5.524, 0.0], [-9.567, 5.524, 0.0], [0.0, 0.0, 46.366]], "sites_fractional": [["Ga", 0.9982, 0.4987, 0.6072], ["Ga", 0.1669, 0.8332, 0.607], ["Ga", 0.9995, 0.9976, 0.607], ["Ga", 0.175, 0.3334, 0.6077], ["Ga", 0.3289, 0.6638, 0.6042], ["Ga", 0.3294, 0.1647, 0.6032], ["Ga", 0.5035, 0.5081, 0.6039], ["Ga", 0.6683, 0.834, 0.6041], ["Ga", 0.5036, 0.999, 0.6046], ["Ga", 0.6551, 0.3313, 0.6059], ["Ga", 0.8341, 0.6645, 0.6051], ["Ga", 0.8374, 0.1732, 0.6036], ["N", 0.1618, 0.6657, 0.5919], ["N", 0.3345, 0.9982, 0.5916], ["N", 0.1618, 0.1644, 0.5915], ["N", 0.3337, 0.5003, 0.5909], ["N", 0.4993, 0.8306, 0.591], ["N", 0.4947, 0.3356, 0.5906], ["N", 0.672, 0.6706, 0.5904], ["N", 0.835, 0.0026, 0.5918], ["N", 0.6664, 0.1692, 0.5913], ["N", 0.8301, 0.4942, 0.5923], ["N", 0.0013, 0.8333, 0.592], ["N", 0.0093, 0.3391, 0.5923], ["Ga", 0.1653, 0.6666, 0.5497], ["Ga", 0.3331, 0.999, 0.5494], ["Ga", 0.1651, 0.1667, 0.5495], ["Ga", 0.3328, 0.4994, 0.5492], ["Ga", 0.4998, 0.8328, 0.5491], ["Ga", 0.4997, 0.3339, 0.5489], ["Ga", 0.6677, 0.6673, 0.5488], ["Ga", 0.8342, 0.0003, 0.5495], ["Ga", 0.6664, 0.1673, 0.5493], ["Ga", 0.8332, 0.4989, 0.5499], ["Ga", 0.0006, 0.8338, 0.5499], ["Ga", 0.0028, 0.3354, 0.5499], ["N", 0.0, 0.5, 0.5353], ["N", 0.1667, 0.8333, 0.5353], ["N", 0.0, 0.0, 0.5353], ["N", 0.1667, 0.3333, 0.5353], ["N", 0.3333, 0.6667, 0.5353], ["N", 0.3333, 0.1667, 0.5353], ["N", 0.5, 0.5, 0.5353], ["N", 0.6667, 0.8333, 0.5353], ["N", 0.5, 0.0, 0.5353], ["N", 0.6667, 0.3333, 0.5353], ["N", 0.8333, 0.6667, 0.5353], ["N", 0.8333, 0.1667, 0.5353], ["Ga", 0.0, 0.5, 0.4931], ["Ga", 0.1667, 0.8333, 0.4931], ["Ga", 0.0, 0.0, 0.4931], ["Ga", 0.1667, 0.3333, 0.4931], ["Ga", 0.3333, 0.6667, 0.4931], ["Ga", 0.3333, 0.1667, 0.4931], ["Ga", 0.5, 0.5, 0.4931], ["Ga", 0.6667, 0.8333, 0.4931], ["Ga", 0.5, 0.0, 0.4931], ["Ga", 0.6667, 0.3333, 0.4931], ["Ga", 0.8333, 0.6667, 0.4931], ["Ga", 0.8333, 0.1667, 0.4931], ["N", 0.1667, 0.6667, 0.4793], ["N", 0.3333, 1.0, 0.4793], ["N", 0.1667, 0.1667, 0.4793], ["N", 0.3333, 0.5, 0.4793], ["N", 0.5, 0.8333, 0.4793], ["N", 0.5, 0.3333, 0.4793], ["N", 0.6667, 0.6667, 0.4793], ["N", 0.8333, 1.0, 0.4793], ["N", 0.6667, 0.1667, 0.4793], ["N", 0.8333, 0.5, 0.4793], ["N", 0.0, 0.8333, 0.4793], ["N", 1.0, 0.3333, 0.4793], ["Ga", 0.1667, 0.6667, 0.4371], ["Ga", 0.3333, 1.0, 0.4371], ["Ga", 0.1667, 0.1667, 0.4371], ["Ga", 0.3333, 0.5, 0.4371], ["Ga", 0.5, 0.8333, 0.4371], ["Ga", 0.5, 0.3333, 0.4371], ["Ga", 0.6667, 0.6667, 0.4371], ["Ga", 0.8333, 1.0, 0.4371], ["Ga", 0.6667, 0.1667, 0.4371], ["Ga", 0.8333, 0.5, 0.4371], ["Ga", 0.0, 0.8333, 0.4371], ["Ga", 1.0, 0.3333, 0.4371], ["N", 0.0, 0.5, 0.4233], ["N", 0.1667, 0.8333, 0.4233], ["N", 0.0, 0.0, 0.4233], ["N", 0.1667, 0.3333, 0.4233], ["N", 0.3333, 0.6667, 0.4233], ["N", 0.3333, 0.1667, 0.4233], ["N", 0.5, 0.5, 0.4233], ["N", 0.6667, 0.8333, 0.4233], ["N", 0.5, 0.0, 0.4233], ["N", 0.6667, 0.3333, 0.4233], ["N", 0.8333, 0.6667, 0.4233], ["N", 0.8333, 0.1667, 0.4233], ["Ga", 0.0, 0.5, 0.3811], ["Ga", 0.1667, 0.8333, 0.3811], ["Ga", 0.0, 0.0, 0.3811], ["Ga", 0.1667, 0.3333, 0.3811], ["Ga", 0.3333, 0.6667, 0.3811], ["Ga", 0.3333, 0.1667, 0.3811], ["Ga", 0.5, 0.5, 0.3811], ["Ga", 0.6667, 0.8333, 0.3811], ["Ga", 0.5, 0.0, 0.3811], ["Ga", 0.6667, 0.3333, 0.3811], ["Ga", 0.8333, 0.6667, 0.3811], ["Ga", 0.8333, 0.1667, 0.3811], ["N", 0.1667, 0.6667, 0.3673], ["N", 0.3333, 1.0, 0.3673], ["N", 0.1667, 0.1667, 0.3673], ["N", 0.3333, 0.5, 0.3673], ["N", 0.5, 0.8333, 0.3673], ["N", 0.5, 0.3333, 0.3673], ["N", 0.6667, 0.6667, 0.3673], ["N", 0.8333, 1.0, 0.3673], ["N", 0.6667, 0.1667, 0.3673], ["N", 0.8333, 0.5, 0.3673], ["N", 0.0, 0.8333, 0.3673], ["N", 1.0, 0.3333, 0.3673], ["H", 0.3333, 1.0, 0.3453], ["H", 0.1667, 0.1667, 0.3453], ["H", 0.3333, 0.5, 0.3453], ["H", 0.5, 0.8333, 0.3453], ["H", 0.6667, 0.6667, 0.3453], ["H", 0.6667, 0.1667, 0.3453], ["H", 0.8333, 0.5, 0.3453], ["H", 0.0, 0.8333, 0.3453], ["H", 1.0, 0.3333, 0.3453], ["Ga", 0.9942, 0.4957, 0.0048], ["Ga", 0.1676, 0.8295, 0.9975], ["Ga", 0.0028, 0.0101, 0.9967], ["Ga", 0.1675, 0.3363, 1.0], ["Ga", 0.3466, 0.6706, 0.0035], ["Ga", 0.3336, 0.1614, 0.9991], ["Ga", 0.4961, 0.4945, 0.0], ["Ga", 0.6724, 0.8369, 0.0019], ["Ga", 0.4982, 0.9995, 0.0002], ["Ga", 0.6673, 0.3365, 0.9999], ["Ga", 0.8338, 0.6673, 0.9983], ["Ga", 0.8252, 0.1657, 0.9978], ["N", 0.1708, 0.6653, 0.0137], ["N", 0.3296, 0.9948, 0.0136], ["N", 0.1698, 0.1691, 0.0128], ["N", 0.335, 0.498, 0.0149], ["N", 0.5084, 0.8403, 0.0154], ["N", 0.498, 0.3307, 0.0135], ["N", 0.6655, 0.6634, 0.0132], ["N", 0.8371, 0.005, 0.0133], ["N", 0.6632, 0.1685, 0.0138], ["N", 0.8297, 0.5037, 0.015], ["N", 0.001, 0.8369, 0.0105], ["N", 0.9969, 0.3277, 0.0142], ["Ga", 0.1677, 0.6678, 0.0561], ["Ga", 0.3328, 0.9993, 0.0556], ["Ga", 0.167, 0.1666, 0.0552], ["Ga", 0.3334, 0.4988, 0.0566], ["Ga", 0.5019, 0.8354, 0.0569], ["Ga", 0.4995, 0.3326, 0.0557], ["Ga", 0.6666, 0.6656, 0.0557], ["Ga", 0.8349, 0.0018, 0.0555], ["Ga", 0.6666, 0.167, 0.0557], ["Ga", 0.8315, 0.5006, 0.0567], ["Ga", 0.0003, 0.8344, 0.0544], ["Ga", 0.9994, 0.331, 0.0561], ["N", 0.0, 0.5, 0.0698], ["N", 0.1667, 0.8333, 0.0698], ["N", 0.0, 0.0, 0.0698], ["N", 0.1667, 0.3333, 0.0698], ["N", 0.3333, 0.6667, 0.0698], ["N", 0.3333, 0.1667, 0.0698], ["N", 0.5, 0.5, 0.0698], ["N", 0.6667, 0.8333, 0.0698], ["N", 0.5, 0.0, 0.0698], ["N", 0.6667, 0.3333, 0.0698], ["N", 0.8333, 0.6667, 0.0698], ["N", 0.8333, 0.1667, 0.0698], ["Ga", 0.0, 0.5, 0.112], ["Ga", 0.1667, 0.8333, 0.112], ["Ga", 0.0, 0.0, 0.112], ["Ga", 0.1667, 0.3333, 0.112], ["Ga", 0.3333, 0.6667, 0.112], ["Ga", 0.3333, 0.1667, 0.112], ["Ga", 0.5, 0.5, 0.112], ["Ga", 0.6667, 0.8333, 0.112], ["Ga", 0.5, 0.0, 0.112], ["Ga", 0.6667, 0.3333, 0.112], ["Ga", 0.8333, 0.6667, 0.112], ["Ga", 0.8333, 0.1667, 0.112], ["N", 0.1667, 0.6667, 0.1258], ["N", 0.3333, 1.0, 0.1258], ["N", 0.1667, 0.1667, 0.1258], ["N", 0.3333, 0.5, 0.1258], ["N", 0.5, 0.8333, 0.1258], ["N", 0.5, 0.3333, 0.1258], ["N", 0.6667, 0.6667, 0.1258], ["N", 0.8333, 1.0, 0.1258], ["N", 0.6667, 0.1667, 0.1258], ["N", 0.8333, 0.5, 0.1258], ["N", 0.0, 0.8333, 0.1258], ["N", 1.0, 0.3333, 0.1258], ["Ga", 0.1667, 0.6667, 0.168], ["Ga", 0.3333, 1.0, 0.168], ["Ga", 0.1667, 0.1667, 0.168], ["Ga", 0.3333, 0.5, 0.168], ["Ga", 0.5, 0.8333, 0.168], ["Ga", 0.5, 0.3333, 0.168], ["Ga", 0.6667, 0.6667, 0.168], ["Ga", 0.8333, 1.0, 0.168], ["Ga", 0.6667, 0.1667, 0.168], ["Ga", 0.8333, 0.5, 0.168], ["Ga", 0.0, 0.8333, 0.168], ["Ga", 1.0, 0.3333, 0.168], ["N", 0.0, 0.5, 0.1818], ["N", 0.1667, 0.8333, 0.1818], ["N", 0.0, 0.0, 0.1818], ["N", 0.1667, 0.3333, 0.1818], ["N", 0.3333, 0.6667, 0.1818], ["N", 0.3333, 0.1667, 0.1818], ["N", 0.5, 0.5, 0.1818], ["N", 0.6667, 0.8333, 0.1818], ["N", 0.5, 0.0, 0.1818], ["N", 0.6667, 0.3333, 0.1818], ["N", 0.8333, 0.6667, 0.1818], ["N", 0.8333, 0.1667, 0.1818], ["Ga", 0.0, 0.5, 0.2241], ["Ga", 0.1667, 0.8333, 0.2241], ["Ga", 0.0, 0.0, 0.2241], ["Ga", 0.1667, 0.3333, 0.2241], ["Ga", 0.3333, 0.6667, 0.2241], ["Ga", 0.3333, 0.1667, 0.2241], ["Ga", 0.5, 0.5, 0.2241], ["Ga", 0.6667, 0.8333, 0.2241], ["Ga", 0.5, 0.0, 0.2241], ["Ga", 0.6667, 0.3333, 0.2241], ["Ga", 0.8333, 0.6667, 0.2241], ["Ga", 0.8333, 0.1667, 0.2241], ["N", 0.1667, 0.6667, 0.2379], ["N", 0.3333, 1.0, 0.2379], ["N", 0.1667, 0.1667, 0.2379], ["N", 0.3333, 0.5, 0.2379], ["N", 0.5, 0.8333, 0.2379], ["N", 0.5, 0.3333, 0.2379], ["N", 0.6667, 0.6667, 0.2379], ["N", 0.8333, 1.0, 0.2379], ["N", 0.6667, 0.1667, 0.2379], ["N", 0.8333, 0.5, 0.2379], ["N", 0.0, 0.8333, 0.2379], ["N", 1.0, 0.3333, 0.2379], ["H", 0.3333, 1.0, 0.2599], ["H", 0.1667, 0.1667, 0.2599], ["H", 0.3333, 0.5, 0.2599], ["H", 0.5, 0.8333, 0.2599], ["H", 0.6667, 0.6667, 0.2599], ["H", 0.6667, 0.1667, 0.2599], ["H", 0.8333, 0.5, 0.2599], ["H", 0.0, 0.8333, 0.2599], ["H", 1.0, 0.3333, 0.2599], ["O", 0.9926, 0.4955, 0.6491], ["Dy", 0.2241, 0.7436, 0.7904], ["Dy", 0.8041, 0.6506, 0.8009], ["O", 0.6568, 0.7194, 0.9134], ["Dy", 0.2504, 0.9324, 0.919], ["O", 0.0385, 0.7652, 0.8125], ["O", 0.0994, 0.0186, 0.8463], ["Dy", 0.0418, 0.1722, 0.8612], ["O", 0.9814, 0.9855, 0.6467], ["O", 0.6364, 0.9014, 0.8533], ["Dy", 0.324, 0.3073, 0.9336], ["O", 0.2472, 0.9373, 0.7738], ["O", 0.8086, 0.6601, 0.9562], ["O", 0.8467, 0.0442, 0.7483], ["Dy", 0.4456, 0.6025, 0.7397], ["O", 0.0604, 0.3854, 0.7151], ["O", 0.0271, 0.4507, 0.9145], ["O", 0.5391, 0.5181, 0.7057], ["O", 0.275, 0.9227, 0.8692], ["Al", 0.286, 0.741, 0.7202], ["Dy", 0.0419, 0.2023, 0.7357], ["O", 0.3304, 0.7139, 0.7543], ["O", 0.3758, 0.1664, 0.9049], ["O", 0.1646, 0.3875, 0.8409], ["Dy", 0.0463, 0.7819, 0.8596], ["O", 0.1881, 0.9892, 0.6982], ["Dy", 0.6285, 0.229, 0.7926], ["O", 0.6831, 0.8209, 0.9621], ["O", 0.0071, 0.0486, 0.9572], ["Dy", 0.166, 0.4804, 0.6713], ["O", 0.5002, 0.4951, 0.9582], ["Dy", 0.9618, 0.4812, 0.7384], ["O", 0.411, 0.6187, 0.8663], ["O", 0.313, 0.2319, 0.8143], ["Dy", 0.8202, 0.0331, 0.6705], ["O", 0.039, 0.8542, 0.9061], ["Dy", 0.193, 0.5068, 0.8814], ["O", 0.5664, 0.1762, 0.845], ["O", 0.9047, 0.8074, 0.6955], ["Dy", 0.554, 0.1726, 0.9331], ["O", 0.5249, 0.5347, 0.6432], ["O", 0.1715, 0.2966, 0.8993], ["O", 0.7215, 0.3154, 0.9002], ["Dy", 0.9963, 0.6792, 0.6745], ["O", 0.4924, 0.405, 0.8585], ["Al", 0.0416, 0.9736, 0.6812], ["O", 0.884, 0.219, 0.8426], ["Dy", 0.4825, 0.8067, 0.669], ["O", 0.9752, 0.492, 0.9662], ["Dy", 0.7104, 0.1144, 0.872], ["Dy", 0.1807, 0.6083, 0.9472], ["Dy", 0.6426, 0.001, 0.7347], ["O", 0.754, 0.3201, 0.7548], ["O", 0.3405, 0.6369, 0.7007], ["O", 0.8225, 0.4809, 0.7011], ["Dy", 0.9905, 0.4344, 0.8235], ["O", 0.4051, 0.9156, 0.709], ["O", 0.1107, 0.6759, 0.7139], ["Al", 0.6466, 0.6532, 0.9486], ["O", 0.6015, 0.0316, 0.7811], ["O", 0.3469, 0.1562, 0.9593], ["Dy", 0.325, 0.0628, 0.7347], ["O", 0.3823, 0.6797, 0.9645], ["O", 0.5061, 0.9839, 0.6445], ["O", 0.4888, 0.9874, 0.9604], ["O", 0.3036, 0.7278, 0.909], ["O", 0.6689, 0.836, 0.6445], ["Dy", 0.8461, 0.4862, 0.9331], ["Dy", 0.811, 0.8261, 0.7402], ["O", 0.6125, 0.6559, 0.8185], ["Dy", 0.3578, 0.1489, 0.8567], ["O", 0.3142, 0.1561, 0.6425], ["O", 0.8329, 0.6523, 0.6444], ["O", 0.4778, 0.2553, 0.7645], ["Dy", 0.3583, 0.0236, 0.6673], ["O", 0.1008, 0.6064, 0.8545], ["Dy", 0.8889, 0.8991, 0.925], ["O", 0.73, 0.1353, 0.6973], ["Al", 0.3411, 0.2781, 0.7777], ["O", 0.1711, 0.8001, 0.9581], ["Dy", 0.9854, 0.2422, 0.9337], ["O", 0.3143, 0.6552, 0.6436], ["O", 0.7824, 0.432, 0.8178], ["Dy", 0.423, 0.3458, 0.6667], ["O", 0.7542, 0.6056, 0.7559], ["Dy", 0.5215, 0.8427, 0.935], ["O", 0.6108, 0.7859, 0.7584], ["O", 0.217, 0.3489, 0.6477], ["Dy", 0.1035, 0.9823, 0.7979], ["Dy", 0.6362, 0.6997, 0.8655], ["O", 0.6614, 0.844, 0.7017], ["O", 0.3939, 0.7728, 0.8177], ["Dy", 0.6915, 0.679, 0.672], ["Dy", 0.4051, 0.8238, 0.8637], ["O", 0.8828, 0.0712, 0.8984], ["O", 0.6731, 0.3529, 0.9601], ["O", 0.1702, 0.8376, 0.6473], ["O", 0.3722, 0.4484, 0.7758], ["Dy", 0.6073, 0.8578, 0.8025], ["O", 0.8083, 0.6453, 0.862], ["O", 0.0586, 0.5231, 0.782], ["O", 0.8008, 0.1651, 0.9587], ["O", 0.8878, 0.8682, 0.7857], ["Dy", 0.772, 0.3102, 0.6693], ["Dy", 0.3857, 0.4709, 0.8261], ["O", 0.8481, 0.197, 0.6427], ["O", 0.6106, 0.3152, 0.6451], ["O", 0.4689, 0.2218, 0.7013], ["O", 0.1798, 0.3595, 0.9599], ["Dy", 0.6355, 0.4058, 0.7296], ["Dy", 0.6872, 0.4106, 0.8601], ["O", 0.5323, 0.9948, 0.9022], ["O", 0.1936, 0.1533, 0.7581], ["O", 0.0085, 0.0964, 0.6975]]}, "definitions": "The barrier for holes is the channel's valence edge less the insulator's, and that for electrons is the insulator's conduction edge less the channel's. By our own rule, the glass's valence edge passes over one filled level for every 20 anions, which in oxides usually puts it 0.2 to 0.7 eV under the highest, and with nitrogen can put it further. Its conduction edge passes over up to as many empty levels that are spread over fewer than ten atoms.", "run_times": ["r²SCAN and HSE06 on the channel's crystal in our DFT code (4 atoms): 11 s on 16 vCPUs (Intel Xeon).", "melt, quench and vibrations of the glass with PET-MAD, 6 runs (100 atoms): 1,409 to 1,731 s each on 4 vCPUs (AMD EPYC).", "r²SCAN relaxation of the glass in our DFT code, 6 runs (100 atoms): 188 to 590 s each on 16 vCPUs (Intel Xeon).", "levels of the glass in our DFT code, once with HSE06 and twice with dielectric-dependent PBE0, 6 runs (100 atoms): 332 to 655 s each on 16 vCPUs (Intel Xeon).", "melt and quench of the insulator on the channel with PET-MAD, 10 runs (282 atoms): 509 to 1,681 s each on 16 vCPUs (AMD EPYC, Intel Xeon).", "r²SCAN relaxation of the stack in our DFT code, 10 runs (372 atoms): 455 to 1,634 s each on 16 vCPUs (Intel Xeon)."]}